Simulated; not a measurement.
{"material": "monolayer GaSe on VS₂", "family": "contacts to monolayer semiconductors", "design": {"channel": "GaSe", "contact": "VS2", "face": null}, "system": "monolayer GaSe on VS₂", "channel": "GaSe", "contact": "VS₂", "contact_structure": "1T", "contact_face": "(0001)", "method": "One unstrained sheet on a slab of the contact, relaxed in r²SCAN+rVV10 by our DFT code, with 0.1 eV of Gaussian smearing, from a structure that the learned potential PET-MAD had chosen and relaxed. The free sheet's HSE06 band edges, with spin–orbit shifts from r²SCAN in VASP, are placed by the electrostatic potential at the sheet's innermost atoms. The values are the cells' weighted mean.", "check_against_measurements": {"summary": "Against published spectra of 18 monolayers on clean conductors (such as those of Bruix et al.), hole barriers were 0.20 eV off (root mean square, and 0.64 at worst), and the change from one channel to another 0.13 eV off, while three monolayer transistors' electron barriers (Xing et al. and Liu et al.) were 0.16 to 0.63 eV under the calculated ones. The change from one contact to another is much less sure: in those spectra it was 0.23 eV off, no better than predicting no change (0.20), and in devices, mostly of thicker flakes that were calculated as one sheet, it was 0.34 eV off against 0.42, a gain that rests on one laboratory's series, with only 5 of 14 large calculated changes measured at half their size or more. One more measured contact gave no result, as its relaxation didn't settle. A later comparison, with one spectrum each of MoSSe, WSSe, PtTe₂, phosphorene, arsenene and PbI₂ (such as that of Sakano et al.), was worse: their hole barriers were 0.38 eV off (0.73 for phosphorene), and a change of channel 0.41 eV, against 0.73 for predicting none. Beyond those, only the dichalcogenides of Mo and W, PtSe₂, InSe and GaSe were compared. The other properties, the metallic compounds and most of the other contacts weren't.", "properties": {"electron barrier": {"bar": "missed, with an error of 0.23 eV in a change of contact in spectra, against 0.20 for predicting no change, though it met the bar in devices and, over all the spectra, for a change of channel", "least_change_taken_as_resolved": "0.45 eV"}, "hole barrier": {"bar": "missed, with an error of 0.23 eV in a change of contact in spectra, against 0.20 for predicting no change, though it met the bar in devices and, over all the spectra, for a change of channel", "least_change_taken_as_resolved": "0.45 eV"}}, "failed": {"a barrier's change between two contacts, against spectra": "an error in a change of 0.23 eV, against a bar of 0.40 and 0.20 for predicting no change, though it beat that against devices"}}, "limits": "This is an ideal, clean and static contact to an undoped sheet, unlike a metal that is evaporated straight onto one. The free sheet's edges are moved rigidly, which leaves out the contact's screening of the gap and the mixing of their states. Barriers read from transistors can be far lower. Only pure Fe, Co and Ni have spin, and no charge density wave is looked for, though a contact's free top layer can relax into one. The sheet can shift one thin slab's work function by up to about 0.3 eV.", "definitions": "The electron barrier is the sheet's conduction edge less the Fermi level, and the hole barrier the Fermi level less its valence edge. The spacing is between the two facing planes of atoms. The work of separation parts the two without letting either relax.", "free_sheet": {"structure": "GaSe type", "lattice_A": [3.75, 3.75], "ionisation_energy_eV": 6.312, "electron_affinity_eV": 3.324}, "values": {"electron_barrier_eV": 2.029, "hole_barrier_eV": 0.959, "work_function_of_slab_underside_eV": 5.684, "vacuum_level_change_on_adding_sheet_eV": -0.335, "rigid_work_of_separation_J_per_m2": 0.261, "spacing_between_outer_planes_A": 3.381}, "cells": [{"contact_thickness": "2 layers", "contact_strains": [0.0202, 0.0202], "area_A2": 36.54, "weight": 0.495, "values": {"electron_barrier_eV": 2.071, "hole_barrier_eV": 0.917, "work_function_of_slab_underside_eV": 5.745, "vacuum_level_change_on_adding_sheet_eV": -0.354, "rigid_work_of_separation_J_per_m2": 0.257, "spacing_between_outer_planes_A": 3.388}, "largest_force_eV_per_A": 0.02, "structure_from_learned_potential": {"cell_A": [[-0.0, 6.496, 0.0], [-5.625, -3.248, 0.0], [0.0, 0.0, 30.839]], "symbols": ["Ga", "Ga", "Se", "Se", "Ga", "Ga", "Se", "Se", "Ga", "Ga", "Se", "Se", "S", "S", "S", "S", "V", "V", "V", "V", "S", "S", "S", "S", "S", "S", "S", "S", "V", "V", "V", "V", "S", "S", "S", "S"], "positions_A": [[-8.994, 0.482, 22.662], [-8.99, 0.483, 20.214], [-8.992, 2.646, 23.838], [-9.002, 2.651, 19.057], [-5.248, 0.476, 22.672], [-5.247, 0.473, 20.23], [-5.246, 2.649, 23.83], [-5.24, 2.635, 19.076], [-7.124, 3.73, 22.656], [-7.125, 3.732, 20.208], [-7.124, 5.891, 23.839], [-7.116, 5.899, 19.051], [-0.012, 3.268, 15.711], [-2.832, 1.639, 15.713], [-0.02, 0.025, 15.693], [-2.822, -1.618, 15.704], [-0.953, 1.641, 14.27], [-3.765, 0.014, 14.282], [-0.952, 4.888, 14.265], [-3.766, 3.263, 14.266], [-4.7, -1.61, 12.851], [-1.89, 0.013, 12.851], [-4.699, 1.633, 12.85], [-1.888, 3.259, 12.847], [0.0, 3.248, 9.858], [-2.813, 1.624, 9.858], [0.0, 0.0, 9.858], [-2.813, -1.624, 9.858], [-0.938, 1.624, 8.432], [-3.75, 0.0, 8.432], [-0.938, 4.872, 8.432], [-3.75, 3.248, 8.432], [-4.688, -1.624, 7.0], [-1.875, 0.0, 7.0], [-4.688, 1.624, 7.0], [-1.875, 3.248, 7.0]]}, "structure_after_dft": {"cell_A": [[-0.0, 6.496, 0.0], [-5.625, -3.248, 0.0], [0.0, 0.0, 30.839]], "symbols": ["Ga", "Ga", "Se", "Se", "Ga", "Ga", "Se", "Se", "Ga", "Ga", "Se", "Se", "S", "S", "S", "S", "V", "V", "V", "V", "S", "S", "S", "S", "S", "S", "S", "S", "V", "V", "V", "V", "S", "S", "S", "S"], "positions_A": [[-8.992, 0.481, 22.647], [-8.989, 0.481, 20.215], [-8.995, 2.644, 23.81], [-9.003, 2.65, 19.058], [-5.251, 0.473, 22.656], [-5.252, 0.471, 20.226], [-5.247, 2.646, 23.8], [-5.244, 2.636, 19.077], [-7.125, 3.732, 22.646], [-7.127, 3.734, 20.213], [-7.125, 5.89, 23.817], [-7.12, 5.895, 19.046], [-0.005, 3.261, 15.679], [-2.826, 1.632, 15.68], [-0.014, 0.017, 15.661], [-2.818, -1.621, 15.67], [-0.949, 1.639, 14.246], [-3.758, 0.009, 14.247], [-0.946, 4.883, 14.241], [-3.761, 3.258, 14.242], [-4.698, -1.612, 12.822], [-1.884, 0.012, 12.821], [-4.695, 1.632, 12.82], [-1.885, 3.259, 12.82], [0.0, 3.248, 9.89], [-2.813, 1.624, 9.89], [0.0, 0.0, 9.89], [-2.813, -1.624, 9.89], [-0.938, 1.624, 8.471], [-3.75, 0.0, 8.471], [-0.938, 4.872, 8.471], [-3.75, 3.248, 8.471], [-4.688, -1.624, 7.038], [-1.875, 0.0, 7.038], [-4.688, 1.624, 7.038], [-1.875, 3.248, 7.038]]}}, {"contact_thickness": "2 layers", "contact_strains": [-0.0198, -0.0198], "area_A2": 109.62, "weight": 0.505, "values": {"electron_barrier_eV": 1.988, "hole_barrier_eV": 1.0, "work_function_of_slab_underside_eV": 5.625, "vacuum_level_change_on_adding_sheet_eV": -0.315, "rigid_work_of_separation_J_per_m2": 0.264, "spacing_between_outer_planes_A": 3.374}, "largest_force_eV_per_A": 0.031, "structure_from_learned_potential": {"cell_A": [[11.251, 0.0, 0.0], [-5.625, 9.743, 0.0], [0.0, 0.0, 31.224]], "symbols": ["Ga", "Ga", "Se", "Se", "Ga", "Ga", "Se", "Se", "Ga", "Ga", "Se", "Se", "Ga", "Ga", "Se", "Se", "Ga", "Ga", "Se", "Se", "Ga", "Ga", "Se", "Se", "Ga", "Ga", "Se", "Se", "Ga", "Ga", "Se", "Se", "Ga", "Ga", "Se", "Se", "S", "S", "S", "S", "S", "S", "S", "S", "S", "S", "S", "S", "S", "V", "V", "V", "V", "V", "V", "V", "V", "V", "V", "V", "V", "V", "S", "S", "S", "S", "S", "S", "S", "S", "S", "S", "S", "S", "S", "S", "S", "S", "S", "S", "S", "S", "S", "S", "S", "S", "S", "S", "V", "V", "V", "V", "V", "V", "V", "V", "V", "V", "V", "V", "V", "S", "S", "S", "S", "S", "S", "S", "S", "S", "S", "S", "S", "S"], "positions_A": [[-0.364, 1.209, 23.043], [-0.362, 1.21, 20.598], [-0.369, 3.375, 24.214], [-0.374, 3.377, 19.436], [-2.248, 4.453, 23.043], [-2.247, 4.453, 20.598], [-2.241, 6.616, 24.222], [-2.238, 6.621, 19.446], [-4.115, 7.7, 23.053], [-4.111, 7.7, 20.61], [-4.12, 9.867, 24.223], [-4.113, 9.862, 19.446], [3.382, 1.204, 23.055], [3.379, 1.201, 20.612], [3.378, 3.375, 24.215], [3.369, 3.363, 19.453], [1.504, 4.459, 23.041], [1.498, 4.46, 20.596], [1.513, 6.623, 24.215], [1.506, 6.636, 19.452], [-0.369, 7.703, 23.054], [-0.371, 7.707, 20.612], [-0.365, 9.87, 24.224], [-0.371, 9.868, 19.448], [7.136, 1.201, 23.046], [7.136, 1.201, 20.601], [7.132, 3.368, 24.216], [7.132, 3.36, 19.439], [5.256, 4.447, 23.042], [5.257, 4.442, 20.597], [5.259, 6.614, 24.214], [5.271, 6.611, 19.453], [3.389, 7.702, 23.041], [3.392, 7.707, 20.597], [3.389, 9.867, 24.215], [3.393, 9.872, 19.438], [-0.014, 0.011, 16.061], [3.032, 0.771, 16.065], [0.878, 3.012, 16.052], [-1.304, 5.256, 16.065], [-3.484, 7.512, 16.062], [6.054, 1.514, 16.063], [3.899, 3.774, 16.017], [1.733, 5.994, 16.018], [-0.437, 8.243, 16.065], [9.079, 2.259, 16.075], [6.905, 4.526, 16.046], [4.737, 6.758, 16.012], [2.582, 8.985, 16.046], [1.297, 1.253, 14.586], [4.333, 2.006, 14.573], [2.16, 4.246, 14.542], [-0.014, 6.499, 14.573], [-2.169, 8.757, 14.596], [7.357, 2.765, 14.59], [5.196, 5.016, 14.536], [3.011, 7.258, 14.536], [0.85, 9.504, 14.584], [-0.871, 3.501, 14.594], [-3.029, 5.766, 14.584], [6.05, 8.018, 14.566], [9.504, 0.514, 14.589], [-0.439, 1.759, 13.122], [2.594, 2.495, 13.098], [0.416, 4.752, 13.102], [-1.74, 7.013, 13.112], [-3.893, 9.259, 13.112], [5.631, 3.253, 13.098], [3.455, 5.506, 13.072], [1.276, 7.761, 13.095], [4.752, 0.257, 13.112], [8.653, 4.01, 13.121], [6.498, 6.269, 13.093], [4.32, 8.52, 13.096], [7.78, 1.014, 13.119], [0.0, 0.0, 9.946], [3.029, 0.75, 9.946], [0.865, 2.998, 9.946], [-1.298, 5.246, 9.946], [-3.462, 7.495, 9.946], [6.058, 1.499, 9.946], [3.894, 3.748, 9.946], [1.731, 5.996, 9.946], [-0.433, 8.244, 9.946], [9.087, 2.248, 9.946], [6.924, 4.497, 9.946], [4.76, 6.745, 9.946], [2.596, 8.994, 9.946], [1.298, 1.249, 8.476], [4.327, 1.999, 8.476], [2.164, 4.247, 8.476], [0.0, 6.496, 8.476], [-2.164, 8.744, 8.476], [7.356, 2.748, 8.476], [5.193, 4.997, 8.476], [3.029, 7.245, 8.476], [0.865, 9.494, 8.476], [-0.865, 3.498, 8.476], [-3.029, 5.746, 8.476], [6.058, 7.995, 8.476], [9.52, 0.5, 8.476], [-0.433, 1.749, 7.0], [2.596, 2.498, 7.0], [0.433, 4.747, 7.0], [-1.731, 6.995, 7.0], [-3.894, 9.244, 7.0], [5.625, 3.248, 7.0], [3.462, 5.496, 7.0], [1.298, 7.745, 7.0], [4.76, 0.25, 7.0], [8.654, 3.997, 7.0], [6.491, 6.246, 7.0], [4.327, 8.494, 7.0], [7.789, 0.999, 7.0]]}, "structure_after_dft": {"cell_A": [[11.251, 0.0, 0.0], [-5.625, 9.743, 0.0], [0.0, 0.0, 31.224]], "symbols": ["Ga", "Ga", "Se", "Se", "Ga", "Ga", "Se", "Se", "Ga", "Ga", "Se", "Se", "Ga", "Ga", "Se", "Se", "Ga", "Ga", "Se", "Se", "Ga", "Ga", "Se", "Se", "Ga", "Ga", "Se", "Se", "Ga", "Ga", "Se", "Se", "Ga", "Ga", "Se", "Se", "S", "S", "S", "S", "S", "S", "S", "S", "S", "S", "S", "S", "S", "V", "V", "V", "V", "V", "V", "V", "V", "V", "V", "V", "V", "V", "S", "S", "S", "S", "S", "S", "S", "S", "S", "S", "S", "S", "S", "S", "S", "S", "S", "S", "S", "S", "S", "S", "S", "S", "S", "S", "V", "V", "V", "V", "V", "V", "V", "V", "V", "V", "V", "V", "V", "S", "S", "S", "S", "S", "S", "S", "S", "S", "S", "S", "S", "S"], "positions_A": [[-0.363, 1.208, 22.955], [-0.361, 1.21, 20.522], [-0.371, 3.372, 24.116], [-0.375, 3.376, 19.363], [-2.247, 4.454, 22.955], [-2.249, 4.452, 20.522], [-2.242, 6.616, 24.122], [-2.24, 6.617, 19.36], [-4.113, 7.702, 22.96], [-4.108, 7.701, 20.527], [-4.118, 9.866, 24.121], [-4.115, 9.863, 19.36], [3.383, 1.201, 22.96], [3.381, 1.198, 20.527], [3.378, 3.369, 24.115], [3.369, 3.366, 19.378], [1.503, 4.456, 22.957], [1.497, 4.459, 20.526], [1.508, 6.622, 24.115], [1.508, 6.632, 19.378], [-0.372, 7.703, 22.96], [-0.373, 7.706, 20.527], [-0.367, 9.866, 24.123], [-0.37, 9.866, 19.359], [7.133, 1.198, 22.956], [7.135, 1.196, 20.523], [7.133, 3.365, 24.116], [7.13, 3.357, 19.366], [5.257, 4.446, 22.958], [5.257, 4.44, 20.527], [5.261, 6.615, 24.114], [5.268, 6.61, 19.381], [3.387, 7.703, 22.958], [3.391, 7.706, 20.527], [3.388, 9.868, 24.116], [3.394, 9.87, 19.365], [-0.022, 0.013, 16.01], [3.044, 0.758, 16.01], [0.879, 2.978, 16.006], [-1.299, 5.234, 16.016], [-3.479, 7.514, 16.004], [6.074, 1.51, 16.011], [3.921, 3.757, 15.938], [1.726, 5.969, 15.941], [-0.439, 8.228, 16.009], [9.084, 2.254, 16.048], [6.936, 4.527, 15.996], [4.74, 6.765, 15.931], [2.567, 8.991, 15.995], [1.332, 1.21, 14.532], [4.429, 1.957, 14.52], [2.168, 4.147, 14.495], [-0.081, 6.428, 14.516], [-2.166, 8.758, 14.54], [7.43, 2.802, 14.517], [5.273, 5.043, 14.488], [2.941, 7.276, 14.49], [0.797, 9.474, 14.534], [-0.859, 3.421, 14.52], [-2.999, 5.817, 14.532], [6.036, 8.11, 14.512], [9.432, 0.549, 14.518], [-0.434, 1.739, 13.06], [2.617, 2.466, 13.043], [0.422, 4.724, 13.055], [-1.742, 7.006, 13.033], [-3.885, 9.259, 13.032], [5.652, 3.249, 13.052], [3.46, 5.494, 13.068], [1.254, 7.744, 13.041], [4.76, 0.239, 13.03], [8.667, 4.011, 13.059], [6.509, 6.286, 13.044], [4.307, 8.52, 13.055], [7.771, 1.008, 13.058], [0.0, 0.0, 10.078], [3.029, 0.75, 10.078], [0.865, 2.998, 10.078], [-1.298, 5.246, 10.078], [-3.462, 7.495, 10.078], [6.058, 1.499, 10.078], [3.894, 3.748, 10.078], [1.731, 5.996, 10.078], [-0.433, 8.244, 10.078], [9.087, 2.248, 10.078], [6.924, 4.497, 10.078], [4.76, 6.745, 10.078], [2.596, 8.994, 10.078], [1.298, 1.249, 8.615], [4.327, 1.999, 8.615], [2.164, 4.247, 8.615], [0.0, 6.496, 8.615], [-2.164, 8.744, 8.615], [7.356, 2.748, 8.615], [5.193, 4.997, 8.615], [3.029, 7.245, 8.615], [0.865, 9.494, 8.615], [-0.865, 3.498, 8.615], [-3.029, 5.746, 8.615], [6.058, 7.995, 8.615], [9.52, 0.5, 8.615], [-0.433, 1.749, 7.136], [2.596, 2.498, 7.136], [0.433, 4.747, 7.136], [-1.731, 6.995, 7.136], [-3.894, 9.244, 7.136], [5.625, 3.248, 7.136], [3.462, 5.496, 7.136], [1.298, 7.745, 7.136], [4.76, 0.25, 7.136], [8.654, 3.997, 7.136], [6.491, 6.246, 7.136], [4.327, 8.494, 7.136], [7.789, 0.999, 7.136]]}}], "notes_on_the_results": {"notes": ["in the second cell, the contact's top layer has distorted, by up to 0.11 Å, as in a charge density wave that fits this cell or by the sheet's pull, while the slab's bottom was held flat, so the barriers and the step in the vacuum level include any change that this makes in the contact"]}, "run_times": ["starting structure from the learned potential PET-MAD, 2 runs (36 to 114 atoms): 23 to 48 s each on 16 vCPUs (AMD EPYC).", "r²SCAN+rVV10 relaxation in our DFT code (36 atoms): 108 s on 16 vCPUs (Intel Xeon).", "r²SCAN+rVV10 single point in our DFT code (36 atoms): 89 s on 16 vCPUs (Intel Xeon).", "r²SCAN+rVV10 single points on the whole and its two parts in our DFT code (36 atoms): 51 s on 16 vCPUs (Intel Xeon).", "r²SCAN+rVV10 relaxation in our DFT code (114 atoms): 411 s on 60 vCPUs (AMD EPYC).", "r²SCAN+rVV10 single point in our DFT code (114 atoms): 302 s on 60 vCPUs (AMD EPYC).", "r²SCAN+rVV10 single points on the whole and its two parts in our DFT code (114 atoms): 76 s on 60 vCPUs (AMD EPYC)."]}